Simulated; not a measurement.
{"formula": "SrMo6S8", "space_group": "R-3", "property": "magnetic moments under pressure", "method": {"name": "r²SCAN, from cells of slightly less and more volume with the shape and atoms relaxed, at 0 K", "program": "dft", "known_error": "In our tests of r²SCAN on three strongly magnetic metals, the net moment's fall with pressure was within 12% of the measured one in two of them, but three times too small in YFe₂, and in 29 crystals whose d ln m/d ln V was 1 or more, another meta-GGA found no magnetic order in half, and typically differed by a factor of two in the rest."}, "caution": "Some of these results are doubtful; see the notes after them.", "values": {"log_moment_slope_with_log_volume": null, "hydrostatic_bulk_modulus_GPa": 59.9}, "structure": {"cell": {"a": 9.314, "c": 11.624}, "sites": [["Sr", "3a", 0, 0, 0], ["Mo", "18f", 0.0134, 0.1704, 0.4053], ["S", "6c", 0, 0, 0.2467], ["S", "18f", 0.0115, 0.3768, 0.2517]], "relaxed_in": "r²SCAN", "starting_structure": "a measured one from the Crystallography Open Database"}, "ground_state": {"method": "r²SCAN", "program": "dft", "energy_above_hull_meV_per_atom": 0, "magnetic_order": "ferromagnetic"}, "notes_on_the_results": {"notes": ["With 2% less and more volume (steps of 0.02 in ln V), and the shape and atoms relaxed, in the same magnetic order, the pressure changes by +1.23 and −1.16 GPa, which is a bulk modulus of 59.9 GPa. Each 1% of volume changes a by 0.43% and c by 0.14%.", "The integral of the spin density's size, which is 0.12 μB per atom, changes by −11.95% when squeezed and by +6.93% when stretched. Those make no single slope, as where the spin state changes. The squeezed side alone gives a d ln m/d ln V of 5.98 and the stretched side 3.46, and neither counts as a result.", "Its elastic constants didn't settle whether the structure is mechanically stable, and these results are for it with its symmetry kept.", "The remaining notes are on the crystal's structure and ground state.", "DFT often gives a metal weak moments that the real one lacks, so this one's may not be real.", "The ground state's Fermi level lies about 0.4 eV below a gap of about 1.2 eV, with 2 holes between them for every 15 atoms."]}, "run_times": {"this_property": ["r²SCAN relaxation in a fixed cell, 5 runs (15 atoms, 324 k-points, spin-polarised): from 23 s (3 steps) to 90 s (5 steps) on 16 vCPUs, summing to 3.8 min."]}}